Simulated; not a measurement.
{"formula": "CaLa2YFe", "space_group": "P4/mmm", "property": "electric field gradients and quadrupole couplings", "method": {"name": "r²SCAN", "program": "dft", "known_error": "In our tests on 74 crystals, none a known magnet or with a U, 83 quadrupole couplings lay typically 10% from the measured ones, but small ones can be far off, and in four salts with nearly degenerate d orbitals Fe's Mössbauer splittings were mostly 1.6 to 3 times too large."}, "notes": ["The gradients are for atoms at rest. Vzz is the tensor's principal value of largest size. A coupling is the size of eQVzz/h, for the isotope's tabulated quadrupole moment Q (Stone, IAEA, INDC(NDS)-0833, 2021).", "The gradients are those of the magnetic state, whose order, uneven filling of the orbitals or slight distortion can give a site a gradient or an asymmetry that the structure's symmetry forbids. Where it makes a site's atoms differ, the largest is given. An NQR line leaves out the hyperfine field of that order, which would split it.", "The remaining notes are on the crystal's structure and ground state.", "r²SCAN puts the magnetic metals Cr, Fe and Co too low in energy beside many of their compounds, so one that has been made can seem unstable, most of all where that element is among its competing phases.", "r²SCAN can give a metal moments that are too large, or that the real one lacks, and can choose the wrong order."], "caution": "Some of these results are doubtful; see the notes after them.", "values": {"sites": {"Ca": {"Vzz_1e21_V_per_m2": 0.42, "asymmetry": 0.0, "isotope": "43Ca", "quadrupole_coupling_size_MHz": 0.416, "highest_NQR_line_MHz": 0.089}, "La": {"Vzz_1e21_V_per_m2": 7.47, "asymmetry": 1.0, "isotope": "139La", "quadrupole_coupling_size_MHz": 37.2, "highest_NQR_line_MHz": 7.12}, "Y": {"Vzz_1e21_V_per_m2": -11.9, "asymmetry": 0.0}, "Fe": {"Vzz_1e21_V_per_m2": -2.55, "asymmetry": 0.0}}}, "structure": {"cell": {"a": 5.443, "c": 5.681}, "sites": [["Ca", "1a", 0, 0, 0], ["La", "2e", 0, 0.5, 0.5], ["Y", "1c", 0.5, 0.5, 0], ["Fe", "1d", 0.5, 0.5, 0.5]], "relaxed_in": "r²SCAN", "starting_structure": "a calculated one from the Alexandria database"}, "ground_state": {"method": "r²SCAN", "program": "dft", "energy_above_hull_meV_per_atom": 169, "magnetic_order": "antiferromagnetic"}, "notes_on_the_results": {"notes": ["At Ca, Y and Fe, a coarser mesh of k-points may change the gradient by up to a quarter, or by 0.04 × 10²¹ V/m² where it is small.", "Where the asymmetry is near 1, Vzz's sign and axis say little."]}, "run_times": {"this_property": ["r²SCAN single point with electric field gradients, 2 runs (10 atoms, spin-polarised): 46 s (588 k-points) and 1.8 min (1,152 k-points) on 16 vCPUs (Intel Xeon)."]}}